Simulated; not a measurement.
{"formula": "Cu9Fe9S16", "space_group": "P-42m", "property": "band gap", "method": {"name": "HSE06, without phonons or spin–orbit coupling", "program": "dft", "known_error": "In our tests on 44 magnetic insulators of 3d metals, HSE06 missed the measured gap, mostly an edge of absorption, by 0.7 eV on average, and was usually too wide."}, "notes": ["The least direct gap is taken within one spin.", "HSE06's band edges were sought on its k-mesh, at points where the ground state's bands lie at or near their edges, and where its own levels pointed to a narrower gap. So a place that symmetry doesn't fix is usually taken from those bands, and is only rough.", "HSE06 can open a false gap in a magnetic chalcogenide, pnictide or intermetallic compound of V, Cr, Fe, Co or Ni that is really a metal, or make a real gap far too wide: in one of our tests three times the measured one.", "Coordinates of k are in the reciprocal axes of the conventional cell.", "The remaining notes are on the crystal's structure and ground state.", "In square sheets of Fe in tetrahedra, r²SCAN gives moments that are too large, and often a gap. Real crystals with such sheets are mostly metals, with smaller moments or, as in FeSe and LiFeAs, no magnetic order.", "r²SCAN can give a metal moments that are too large, or that the real one lacks, and can choose the wrong order."], "caution": "The crystal's structure or ground state is in some doubt; see the notes after the results.", "values": {"band_gap_eV": 0.09, "gap_type": "indirect", "valence_top_at": "near k = (0.5, 0, 0.42)", "conduction_bottom_at": "M", "least_direct_gap_eV": 0.14, "least_direct_gap_at": "R"}, "structure": {"cell": {"a": 10.511, "c": 5.37}, "sites": [["Cu", "1a", 0, 0, 0], ["Cu", "4j", 0.2428, 0.5, 0.5], ["Cu", "4n", 0.2516, 0.2516, 0.0109], ["Fe", "1b", 0.5, 0.5, 0.5], ["Fe", "1c", 0, 0, 0.5], ["Fe", "1d", 0.5, 0.5, 0], ["Fe", "2e", 0.5, 0, 0], ["Fe", "4k", 0.2581, 0, 0.5], ["S", "4n", 0.1272, 0.1272, 0.7434], ["S", "4n", 0.3754, 0.3754, 0.7486], ["S", "8o", 0.1232, 0.3752, 0.2436]], "relaxed_in": "r²SCAN", "starting_structure": "a measured one from the Crystallography Open Database"}, "ground_state": {"method": "r²SCAN", "program": "dft", "energy_above_hull_meV_per_atom": 32, "band_gap_eV": 0.0, "magnetic_order": "ferrimagnetic", "kind_of_order_is_decided_in_this_method": false}, "notes_on_the_results": {"notes": ["Both edges belong to the majority spin.", "The remaining notes are on the crystal's structure and ground state.", "The magnetic order is undecided, since the lowest states are too close to rank with confidence.", "In its magnetic order, a distortion strains the crystal by up to 0.6% and shifts atoms by up to 0.03 Å, which is averaged out in the structure that is given."]}, "run_times": {"this_property": ["HSE06 single point with band energies, 3 runs (34 atoms, 16 k-points, spin-polarised): from 52 min to 63 min (both of those: bands at 11 k-points) on 32 vCPUs (AMD EPYC), summing to 2.9 h.", "PBEsol+U single point, 2 runs (34 atoms, 4 k-points, spin-polarised): 22 to 33 s each on 4 vCPUs (AMD EPYC).", "PBEsol+U search for the lowest filling of the orbitals (34 atoms, 4 k-points, spin-polarised, light settings): 3.0 min on 4 vCPUs (AMD EPYC).", "Together these used 94 vCPU-hours."]}}